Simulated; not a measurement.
{"formula": "CsCd2MnI8", "space_group": "P-1", "property": "orbital make-up of the electronic states", "method": {"name": "r²SCAN+U+rVV10 (U = 1.7 eV on Mn), with Löwdin's projections of the states", "program": "our DFT code", "known_error": "In our tests on eleven compounds of Cr to Ni, VASP's U, which acts on other orbitals than our DFT code's, gave the d states 1 to 9 points more of the valence edge, in one made the lowest empty state another band's, and moved the d states' centre up by up to 0.4 eV and the anion's p down by up to 0.6 in the five where those were compared, while another choice of orbitals often changes a share by 10 to 60% of itself."}, "notes": ["Our DFT code projects the states on free atoms' orbitals, made orthogonal by Löwdin's method, and our own script averages over energy, so counts and shares are approximate.", "A shell's centre is the mean energy of the middle 80% of its filled states, over all its element's atoms, and its marks are the means around their 10% and 90% points. Its count includes its share of the bonds, so a formally empty shell has one too.", "In our tests against measurement (in arXiv:1505.05245 and arXiv:2007.11150), r²SCAN put the d states of Zn and Cd 1.6 to 3.2 eV too high.", "Energies are from the valence-band top, and states are counted down to −12 eV, or −17 for Cs 5p, Cd 4d and I 5p. A shell may have gaps between its marks, so its centre is a mean and needn't be a level. Weight in a distant band can pull a mark far out, and the centre too.", "The U lowers the filled states of the shell that it acts on and raises the empty ones, so these figures depend on its size.", "The shares of the highest filled and the lowest empty state are means over any states that are degenerate with them. Those within 0.3 eV can differ, since a flatter band nearby can outweigh that state.", "The rest of the states lies in shells that aren't named, such as most elements' outer s, or in no orbital, as between the atoms. Most metals' empty p shells aren't projected on, so their neighbours' counts and shares take in part of that weight.", "The empty d shell of Cs isn't projected on, so the other atoms' shares take in part of that weight.", "These states are calculated without spin–orbit coupling, which would split Cs 5p and I 5p, and could mix or swap the make-up of the band edges.", "The remaining notes are on the crystal's structure and ground state.", "In our tests on five chlorides and bromides, the gap in r²SCAN with a U was up to 1.5 eV too narrow.", "With spin–orbit coupling a gap in r²SCAN+U+rVV10 is usually too narrow, so it needn't be nearer the real one than the gap without.", "r²SCAN+U+rVV10 can choose the wrong magnetic order, or give one to a crystal that really has none."], "caution": "The crystal's structure or ground state is in some doubt; see the notes after the results.", "structure": {"cell": {"a": 7.029, "b": 7.589, "c": 10.109, "alpha": 93.21, "beta": 100.22, "gamma": 111.57}, "sites": [["Cs", "1a", 0, 0, 0], ["Cd", "2i", 0.3702, 0.7753, 0.6928], ["Mn", "1b", 0, 0, 0.5], ["I", "2i", 0.1436, 0.732, 0.419], ["I", "2i", 0.2715, 0.2862, 0.3418], ["I", "2i", 0.3275, 0.1424, 0.726], ["I", "2i", 0.2729, 0.6397, 0.9287]], "relaxed_in": "r²SCAN+U+rVV10 (U = 1.7 eV on Mn)", "starting_structure": "a calculated one from the Alexandria database"}, "values": {"filled_shells": {"Cs 5p": {"electrons_per_atom": 6.0, "centre_eV": -7.45, "lower_mark_eV": -7.5, "upper_mark_eV": -7.4}, "Cd 4d": {"electrons_per_atom": 10.0, "centre_eV": -7.97, "lower_mark_eV": -8.0, "upper_mark_eV": -7.9}, "Mn 3d": {"electrons_per_atom": 5.3, "centre_eV": -4.15, "lower_mark_eV": -4.7, "upper_mark_eV": -2.1}, "I 5p": {"electrons_per_atom": 5.5, "centre_eV": -1.55, "lower_mark_eV": -3.5, "upper_mark_eV": -0.4}}, "shares_within_0.3_eV_of_the_valence_band_top_percent": {"I 5p": 96, "Mn 3d": 2, "Cd 4d": 1, "the rest": 1}, "shares_within_0.3_eV_of_the_conduction_band_bottom_percent": {"I 5p": 85, "Mn 3d": 13, "the rest": 2}, "shares_of_the_highest_filled_state_percent": {"I 5p": 98, "Cd 4d": 1, "the rest": 1}, "shares_of_the_lowest_empty_state_percent": {"I 5p": 84, "Mn 3d": 14, "the rest": 3}, "other_spins_edge_below_the_valence_band_top_eV": 0.09, "other_spins_edge_above_the_conduction_band_bottom_eV": 2.48, "top_and_bottom_have_opposite_spins": false}, "ground_state": {"method": "r²SCAN+U+rVV10", "program": "our DFT code", "energy_above_hull_meV_per_atom": 105, "magnetic_order": "ferromagnetic", "kind_of_order_is_decided_in_this_method": false}, "notes_on_the_results": {"notes": ["The highest energy at which Cs 5p holds most of the states is −7.34 eV, and the next band begins 2.55 eV above that.", "The remaining notes are on the crystal's structure and ground state.", "The crystal's relaxation moved far from the starting structure.", "The crystal's strongest bonds, judged by their lengths, formed layers before its relaxation, and now form a three-dimensional network.", "The magnetic order is undecided, since the lowest states are too close to rank with confidence.", "The gap depends on the order: in r²SCAN+U+rVV10 and on the same k-points, another state, with opposed spins and no net moment, has a gap that is 0.10 eV wider.", "The electrons with a U may settle in several states, and this is the lowest that a search found in this cell."]}, "run_times": {"this_property": ["Our DFT code, r²SCAN+U+rVV10 single point with density of states (12 atoms, 75 k-points, 432-point k-mesh for the density of states, spin-polarised): 9.3 min on 16 vCPUs (Intel Xeon)."]}}